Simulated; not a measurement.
{"formula": "B6O", "space_group": "R-3m", "property": "effective masses", "method": {"name": "r²SCAN without spin–orbit coupling or phonons, as the bare bands' conductivity masses, averaged over each edge's carriers at 300 K", "program": "The DFT code and BoltzTraP2 26.3.1", "known_error": "In our tests against HSE06 with spin–orbit coupling, r²SCAN's mean masses were 8% off for the electrons of 12 semiconductors and 13% off for the holes of nine, which were mostly too light."}, "notes": ["A carrier's mass is the harmonic mean over directions.", "The distance to the next band is the least at one k-point, among the states within 0.1 eV of the edge.", "Coordinates of k are in the reciprocal axes of the conventional cell.", "The remaining notes are on the crystal's structure and ground state.", "The gap in r²SCAN is typically 20 to 30% too narrow, by our tests."], "values": {"electron_mass_mₑ": 0.33, "electron_masses_by_direction_mₑ": {"in the ab plane": 0.37, "along c": 0.28}, "electron_density_of_states_mass_mₑ": 0.33, "effective_density_of_conduction_states_at_300_K_per_cm3": 4.8e+18, "conduction_bottom_at": "zone-boundary point k = (0, 0, 1.5)", "distance_to_the_next_conduction_band_eV": 2.41, "hole_mass_mₑ": 0.54, "hole_masses_by_direction_mₑ": {"in the ab plane": 0.68, "along c": 0.38}, "hole_density_of_states_mass_mₑ": 0.87, "effective_density_of_valence_states_at_300_K_per_cm3": 2e+19, "valence_top_at": "zone-boundary point k = (0, 0, 1.5)", "distance_to_the_next_valence_band_eV": 1.04}, "structure": {"cell": {"a": 5.372, "c": 12.28}, "sites": [["B", "18h", 0.1104, 0.8896, 0.3875], ["B", "18h", 0.1581, 0.8419, 0.1404], ["O", "6c", 0, 0, 0.122]], "relaxed_in": "r²SCAN", "starting_structure": "a measured one from the Crystallography Open Database"}, "ground_state": {"method": "r²SCAN", "program": "dft", "energy_above_hull_meV_per_atom": 0, "magnetic_order": "none"}, "run_times": {"this_property": ["r²SCAN single point with band energies, 2 runs (14 atoms, 108 k-points): 4 s (bands at 65 k-points) and 8 s (bands at 91 k-points) on 4 vCPUs (Intel Xeon).", "r²SCAN single point with band energies, 4 runs (14 atoms, 108 k-points): from 2 s (bands at 248 k-points) to 7 s (bands at 320 k-points) on 16 vCPUs, summing to 15 s.", "BoltzTraP2, band interpolation and Boltzmann transport (14 atoms, 3 bands, 628 irreducible k-points): 21 s on 4 vCPUs (AMD EPYC).", "Together these used 6.2 vCPU-minutes."]}}